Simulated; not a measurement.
{"formula": "Zr2Zn16In", "space_group": "R3m", "property": "plasma frequency and Fermi velocity", "method": {"name": "r²SCAN", "program": "The DFT code and BoltzTraP2 26.3.1", "known_error": "In our tests on 28 metals, its plasma frequencies missed the measured ones by 13% in the median and were mostly too high, most of all in the magnets Fe and FeSn, at 1.7 and 2.6 times the measured."}, "notes": ["BoltzTraP2 interpolated the bands from 4879 irreducible k-points. The sums over the Fermi surface are at 300 K, without spin–orbit coupling. The plasma frequency is Drude's, unscreened. All electrons are taken to have one mean free path λ, which isn't calculated. Correlations that make electrons heavier are left out."], "values": {"plasma_frequency_eV": 3.81, "rms_fermi_velocity_1e5_m_per_s": 6.09, "resistivity_times_mean_free_path_1e-16_ohm_m2": 21.7, "lowest_plasma_frequency_eV": 3.69, "highest_plasma_frequency_eV": 4.03, "resistivity_times_mean_free_path_along_best_axis_1e-16_ohm_m2": 20.1, "resistivity_times_mean_free_path_along_worst_axis_1e-16_ohm_m2": 22.6}, "structure": {"cell": {"a": 8.83, "c": 12.809}, "sites": [["Zr", "3a", 0, 0, 0], ["Zr", "3a", 0, 0, 0.3217], ["Zn", "3a", 0, 0, 0.5499], ["Zn", "9b", 0.1615, 0.8385, 0.1455], ["Zn", "9b", 0.1612, 0.8388, 0.491], ["Zn", "9b", 0.1771, 0.8229, 0.837], ["Zn", "18c", 0.0007, 0.3127, 0.6575], ["In", "3a", 0, 0, 0.758]], "relaxed_in": "r²SCAN", "starting_structure": "a calculated one from the Alexandria database"}, "ground_state": {"method": "r²SCAN", "program": "dft", "energy_above_hull_meV_per_atom": 27, "magnetic_order": "none"}, "notes_on_the_results": {"notes": ["The plasma frequency is 3.69 eV in the ab plane and 4.03 along c, with a root mean square of 3.81. On their own k-mesh, these sums have 0.23 states per eV and atom at the Fermi level.", "The resistivity times λ is 22.6 × 10⁻¹⁶ Ω m² in the ab plane and 20.1 along c, with a harmonic mean of 21.7."]}, "run_times": {"this_property": ["r²SCAN single point with band energies, 13 runs (19 atoms, 175 k-points): from 10 s (bands at 44 k-points) to 5.1 min (bands at 1,794 k-points) on 16 vCPUs, summing to 22 min.", "BoltzTraP2, band interpolation and Boltzmann transport, 5 runs (19 atoms, 4 bands): from 3 s (44 irreducible k-points) to 16 s (1,794 irreducible k-points) on 4 vCPUs (Intel Xeon), summing to 33 s.", "BoltzTraP2, band interpolation and Boltzmann transport (19 atoms, 4 bands, 4,879 irreducible k-points): 90 s on 32 vCPUs (AMD EPYC).", "Together these used 6.7 vCPU-hours."]}}